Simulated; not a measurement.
{"formula": "BaMgO2", "space_group": "P4/nmm", "property": "point defect", "of": {"defect": "N on O's site", "site": ["O", "2c", 0.25, 0.25, 0.6609]}, "method": {"name": "HSE06 supercell at one k-point, with the atoms held where r²SCAN left them after a search in PBEsol, and corrected for its size", "program": "VASP 6.6.1, with our DFT code for the band gap and the permittivities, and pydefect 0.10.1 for the correction"}, "notes": ["Charges from +1 to −1 were calculated, in a supercell of 64 atoms whose images lie 11.1 Å apart. There, at one mean-value k-point, away from Γ, VASP relaxed eleven defect structures with PBEsol, and then, with r²SCAN, the best at each charge that the defect held. A relaxation stops, often at its first step in the second functional, once it is predicted to gain under 4 meV more in the first or 8 meV in the second, and that gain is counted. One that runs out of steps may have up to 50 meV left. The size correction (after Kumagai and Oba) uses a static permittivity of 19.3 to 19.4 by axis. Of two sites it is on the one that is lowest at a charge of −1, by 0.24 eV in PBEsol. Its other charges were started only there, and on another site its levels may differ.", "Each charge's spin was chosen at a k-point that splits degenerate levels, and in PBEsol unless another came close there, so a higher one may be the true one. Only the nearest neighbours are listed, so longer bonds may be left out.", "The remaining notes are on the crystal's structure and ground state.", "The gap in r²SCAN is typically 20 to 30% too narrow, by our tests."], "caution": "Some of these results are doubtful; see the notes after them.", "structure": {"origin_choice": 2, "cell": {"a": 3.935, "c": 7.799}, "sites": [["Ba", "2c", 0.25, 0.25, 0.3227], ["Mg", "2c", 0.25, 0.25, 0.921], ["O", "2a", 0.75, 0.25, 0], ["O", "2c", 0.25, 0.25, 0.6609]], "relaxed_in": "r²SCAN", "starting_structure": "a calculated one from the Alexandria database"}, "values": {"host_band_gap_eV": 4.19, "stable_charges": [1, 0, -1], "transition_levels": [{"charges": "+1/0", "above_valence_band_eV": 1.01, "below_conduction_band_eV": 3.18}, {"charges": "0/-1", "above_valence_band_eV": 2.45, "below_conduction_band_eV": 1.73}]}, "ground_state": {"method": "r²SCAN", "program": "our DFT code", "energy_above_hull_meV_per_atom": 35, "magnetic_order": "none"}, "notes_on_the_results": {"notes": ["VASP then ran HSE06 on three of the defect's structures and on the perfect cell, with the atoms held. Those are the states that were stable in r²SCAN or might become so, and the hybrid hasn't tested any other charge. The valence-band top is the perfect cell's highest level, moved by r²SCAN's step from its k-point to the true top, and the gap of 4.2 eV is HSE06's by our DFT code.", "As the Fermi level rises through the gap, the defect's charge goes from +1 to 0, then −1. (+1/0) lies 1.01 eV above the valence-band top and 3.18 eV below the conduction-band bottom. (0/−1) lies 2.45 eV above the valence-band top and 1.73 eV below the conduction-band bottom.", "Counting from the valence-band top, the study from r²SCAN's energies, in the same gap, has (+1/0) at 1.09 eV; (0/−1) at 2.52 eV.", "At a charge of −1, it has 1 Mg at 2.09 Å and 5 Ba at 2.56 to 2.75 Å, where O had 1 Mg at 2.03 Å and 5 Ba at 2.64 to 2.79 Å. At a charge of 0, with one unpaired electron and 80% of the atoms' spin on one N, it has 1 Mg at 2.11 Å and 5 Ba at 2.73 to 2.84 Å, where O had 1 Mg at 2.03 Å and 5 Ba at 2.64 to 2.79 Å. At a charge of +1, with two unpaired electrons and 83% of the atoms' spin on one N, it has 1 Mg at 2.14 Å and 5 Ba at 2.86 to 2.89 Å, where O had 1 Mg at 2.03 Å and 5 Ba at 2.64 to 2.79 Å.", "HSE06 often makes so wide a gap too narrow, by a few tenths of an eV or, in the widest, by over 2 eV, so levels may lie further from one edge or both than is given, and one just inside the true gap may be missed."], "on_the_method": {"known_error": "Only two deep acceptors' levels were checked, which were 0.06 and 0.13 eV deeper than measured."}}, "run_times": {"this_property": ["Our DFT code, r²SCAN single point (8 atoms, 64 k-points): 3 s on 4 vCPUs (AMD EPYC).", "Our DFT code, HSE06 single point with band energies (8 atoms, 75 k-points, bands at 3 k-points): 34 s on 16 vCPUs (Intel Xeon).", "Our DFT code, r²SCAN single point with band energies (8 atoms, 144 k-points, bands at 4 k-points): 4 s on 4 vCPUs (AMD EPYC).", "Our DFT code, r²SCAN DFPT Γ-point phonons, permittivity and Born charges with their ground state (8 atoms, 64 k-points, further k-points of its own for the field's response): 36 s on 4 vCPUs (AMD EPYC).", "pydefect, finite-size charge corrections, 13 runs: 1 to 2 s each on 4 vCPUs, summing to 25 s.", "Its runs, timed or not, include those on the perfect crystal, and the semilocal search for the defect's structures."]}}